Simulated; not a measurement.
{"formula": "Co0.5Mn0.5Si", "space_group": "P2_13", "property": "random alloy", "of": {"alloy": "Co1-xMnxSi", "x": 0.5}, "method": {"name": "r²SCAN on a special quasirandom cell of 64 atoms, at 0 K and without the entropy of mixing", "program": "The DFT code, and icet 4.0 for the arrangement", "known_error": "We have no test on such alloys, and in our tests on eight alloys of two metals, the mixing energy missed the measured or fitted one by 17 meV per atom on average, and by 48 in Cu–Au."}, "notes": ["Those differ slightly, which adds to the error of any difference between the runs, and can by itself fail a check.", "The cell's spins were started in the ferromagnetic order that was found for MnSi. No other start was tried, so a lower state may exist, and a real alloy's spins may be disordered. The mixing energy is taken from each end member's own lowest state, which for CoSi has no moments.", "In our tests on metals, r²SCAN made strong magnets' moments 14% too large on average, and gave moments to many that have no magnetic order, which can also shift a mixing energy.", "The distances are means over each shared site's 13 nearest atoms.", "The formation energy is relative to antiferromagnetic δ-Mn (lower in r²SCAN than its usual form), ferromagnetic fcc Co (lower in r²SCAN than its usual form) and diamond Si.", "r²SCAN puts the magnetic metals Cr, Fe and Co too low in energy beside many of their compounds, so one that has been made can seem unstable, most of all where that element is among its competing phases. In our tests, the formation energies of CoSb, Co₂P, Zr₂Co, HfCo₂, FeGe, FeSi and Cr₃Si lay about 0.1 to 0.2 eV per atom above measured ones, but those of Pt's alloys with Cr or Fe (CrPt₃, FePt, FePt₃ and Fe₃Pt) lay about as far below."], "values": {"mixing_energy_meV_per_atom": 29.2, "interaction_parameter_eV_per_shared_site": 0.234, "formation_energy_eV_per_atom": -0.376, "net_spin_moment_μB_per_atom": 0.52, "mean_sizes_of_spin_moments_in_atomic_spheres_μB": {"Mn": 1.77, "Co": 0.48, "Si": 0.06}, "density_g_per_cm3": 6.35, "volume_Å3_per_atom": 11.12, "volume_above_vegards_law_percent": -0.4, "mean_nearest_neighbour_distances_Å": {"Co–Co": 2.73, "Co–Mn": 2.76, "Co–Si": 2.38, "Mn–Mn": 2.72, "Mn–Si": 2.41}}, "structure": {"cell": {"a": 4.464}, "sites": [[{"Co": 0.5, "Mn": 0.5}, "4a", 0.1103, 0.1103, 0.1103], ["Si", "4a", 0.4056, 0.4056, 0.4056]], "relaxed_in": "r²SCAN", "starting_structure": "one between the relaxed CoSi and MnSi, both begun in the structure of CoSi, which is a measured one from the Crystallography Open Database"}, "ground_state": {"method": "r²SCAN", "program": "dft", "energy_above_hull_meV_per_atom": 39}, "notes_on_the_results": {"notes": ["Among measured and predicted phases the hull is of Mn5Si3 (P6_3/mcm), CoSi2 (Fm-3m) and CoSi (P2_13), and lies 10 meV per atom below the end members in this structure, from which the mixing energy is taken.", "The mixing energy takes the end members on the cell's own k-points, and would be 29.2 meV per atom with them on their usual meshes. In our tests on small cells of metals, the k-points left errors of up to 4 meV per atom in the mixing energy.", "The structure is the supercell's average, in CoSi's symmetry, and the atoms lie up to 0.08 Å from its sites. A learned potential took the relaxation's first steps, and DFT finished it.", "Another structure of this formula, one from the Materials Project in space group P2_1, lies 12 meV per atom above the crystal."]}, "run_times": {"this_property": ["The learned potential PET-OMat, first guess at the structure, which DFT may not use, 2 runs (8 atoms): 7 to 12 s each on 4 vCPUs.", "r²SCAN single point, 13 runs (8 atoms): from 6 s (5×5×5 k-mesh, spin-polarised) to 2.0 min (1,200 k-points, spin-polarised) on 4 vCPUs, summing to 6.2 min.", "r²SCAN single point, 15 runs (spin-polarised): from 9 s (16 atoms, 6×6×6 k-mesh, light settings) to 9.5 min (64 atoms, 150 k-points) on 16 vCPUs, summing to 13 min.", "r²SCAN relaxation (8 atoms, 432 k-points, 8 steps): 22 s on 4 vCPUs (Intel Xeon).", "r²SCAN relaxation, 4 runs (spin-polarised): from 10 s (8 atoms, 432 k-points, 6 steps) to 9.2 min (64 atoms, 72 k-points, 6 steps) on 16 vCPUs (AMD EPYC), summing to 10 min.", "r²SCAN single point with band energies, 2 runs (8 atoms, 9×9×9 k-mesh): 11 s (bands at 9 k-points) and 15 s (bands at 162 k-points) on 4 vCPUs (Intel Xeon).", "r²SCAN single point with band energies, 2 runs (8 atoms): 12 s (1,024 k-points, bands at 121 k-points, spin-polarised) and 16 s (9×9×9 k-mesh, bands at 508 k-points) on 16 vCPUs.", "r²SCAN single point, 2 runs (16 atoms, 216 k-points, spin-polarised, light settings): 26 s to 2.5 min each on 16 vCPUs (AMD EPYC).", "The learned potential PET-OMat, relaxations of the shaken end members, with the choice of their supercell (64 atoms): 19 s on 4 vCPUs (Intel Xeon).", "icet and the learned potential PET-OMat, search for a special quasirandom structure, and its relaxation to start DFT from (64 atoms): 27 s on 4 vCPUs (Intel Xeon).", "Together these used 7.5 vCPU-hours.", "Its runs, timed or not, include those on its pure end members."]}}